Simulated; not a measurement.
{"property": "adsorption energy", "adsorbate": "ZrCp(NMe2)3", "adsorbate_name": "(cyclopentadienyl)tris(dimethylamido)zirconium", "adsorbate_formula": "C11H23N3Zr", "surface": "bare α-Al₂O₃(0001)", "series": ["Adsorption of compounds of Zr on bare α-Al₂O₃(0001), changing the ligands", "Adsorption of ZrCp(NMe2)3 on bare oxides, changing the oxide", "Adsorption of ZrCp(NMe2)3 on α-Al₂O₃(0001), changing how the surface is ended"], "definition": "The energy of the slab with one adsorbate, less those of the relaxed clean slab and the free adsorbate, so that a negative one means binding. It has no zero-point, thermal or spin–orbit term.", "method": "Plane-wave PAW DFT, with a dipole correction and Gaussian smearing of 0.01 eV, extrapolated to none. r²SCAN+rVV10 relaxed the slabs at a cutoff of 570 eV with the Γ point. rev-vdW-DF2, RPBE-D3, HSE06-D3 and ωB97M-V are self-consistent single points on those structures, at 510 eV (570 for ωB97M-V). D3 is the dftd3 library's, with zero damping for RPBE and Becke–Johnson damping for HSE06. The free adsorbate is in a box, at Γ, relaxed from a conformer that the learned potential OrbMol chose. The DFT code's cutoffs are the middle of a smooth edge, and its single points have its search for lower electronic states. The slab's runs have no spin, and that with the adsorbate was tested for a magnetic state.", "slab": "The slab was cut from the bulk crystal, with 4 Al–O₃–Al layers, of which the lowest is held. Its back is bare and relaxed. Its cell has 56 Al and 84 O, and one adsorbate on one side, which is 0.73 per nm².", "search": "The learned potential PET-MAD with D3 and another learned potential proposed poses from 240 starts and 48 further moves. DFT took a few steps in 17 trials, and went on to relax 5. The search was for the whole molecule, and didn't look for its reactions, whose products may lie much lower. One of DFT's starts was a structure from a separate study on the same slab. Whichever whole structure was lowest was relaxed further, with a tolerance of 0.005 eV/Å. A further search with PET-MAD, from 80 more starts, let the molecule's ligands slip on its metal, and DFT's trials include its best whole poses. Starts were put in contact, so a barrier may lie between the gas and a structure here.", "known_errors": "Against 25 measured energies of small molecules on bare MgO, TiO₂ and ZnO, r²SCAN+rVV10 passed our check. It missed them by 0.12 eV on average (20% of their mean), always binding too strongly, and changes between like cases by 0.08 eV (23%). The other methods' errors in the energies were 9% in rev-vdW-DF2, 17% in RPBE-D3, 24% in HSE06-D3 and 19% in ωB97M-V. None of those adsorbates had Zr, so this case counts as unchecked. In 76 adsorptions of molecules on silicon and, less often, its oxide and nitride, mostly weak ones, the mean differences from our values corrected to CCSD(T) were 8% (0.05 eV) for r²SCAN+rVV10, 10% for rev-vdW-DF2, 12% for ωB97M-V, 15% for RPBE-D3 and 17% for HSE06-D3. In 70 random cases, two searches that were at least as thorough as this one differed by over 0.05 eV in five (by up to 1.2 eV, or about 50%), and in a sixth only one of them found a minimum with the molecule whole. So a lower structure is missed in a few per cent or more. In 25 cases, 1.3 to 2 times the area moved the energy by 0.02 eV on average (1%), and 0.19 at most. In 27 cases on nine crystalline faces, a slab half as thick again moved it by 0.01 eV on average (1%) and 0.08 at most, but on rutile TiO₂(110) the thickness moved it by up to 0.3 eV (12%).", "notes": ["A ligand has slipped or loosened, so that 1 of the molecule's 5 Zr–C bonds are still near a normal length."], "doubts": ["Some of these results are doubtful; see the notes after them."], "adsorption_energy_eV": {"r²SCAN+rVV10": -5.05, "rev-vdW-DF2": -4.5, "RPBE-D3": -4.59, "HSE06-D3": -5.4, "ωB97M-V": -5.21}, "agreement": "The 5 functionals agree on the sign. They span 0.90 eV, or 18% of r²SCAN+rVV10's value.", "lower_product_from_another_start": {"about": "So in r²SCAN+rVV10 the whole adsorbate is at best metastable. The barrier to this wasn't calculated and may be high, and other products may lie lower.", "binding": "It is split into C6H18N3Zr (bonded to the surface's Al and O) and C5H5 (bonded to the surface's Al). Within the adsorbate 5 Zr–C bonds opened. Within the slab 2 Al–O bonds formed.", "energy_from_the_same_zero_eV": {"r²SCAN+rVV10": -5.58, "rev-vdW-DF2": -5.05, "RPBE-D3": -5.25, "HSE06-D3": -6.09, "ωB97M-V": -5.76}}, "in_r²SCAN+rVV10": {"geometry": {"about": "A bond here is a distance within 0.4 Å of the sum of two covalent radii, or 0.3 Å with H.", "binding": "Its Zr is bonded to 3 O of the surface; 3 of its N are each bonded to 1 Al of the surface. Within the adsorbate 4 Zr–C bonds opened.", "bonds_to_the_surface": {"adsorbate Zr (which had bonds to 5 C and 3 N) to surface O (which had bonds to 3 Al)": {"ang": [2.33, 2.33, 2.35], "bond_index_ICOBI": [0.35, 0.35, 0.34]}, "adsorbate N (which had bonds to 2 C and 1 Zr) to surface Al (which had bonds to 3 O)": {"ang": [1.89, 1.89, 1.9], "bond_index_ICOBI": [0.49, 0.49, 0.49]}}, "height_of_its_lowest_Zr_over_the_outermost_Al_and_O_ang": 1.85, "its_most_changed_bonds_free_and_adsorbed_ang": {"Zr–C": [[2.585, 4.493], [2.588, 4.39], [2.567, 3.559], [2.561, 3.361]], "Zr–N": [[2.073, 2.332], [2.061, 2.303], [2.061, 2.266]], "C–C": [[1.414, 1.459], [1.417, 1.46], [1.411, 1.37], [1.409, 1.371]]}, "largest_move_in_the_slab_but_for_H_ang": {"Al": 0.33}, "shortest_distance_to_its_periodic_images_ang": 5.15}, "parts_of_the_energy_eV": {"straining_the_slab": 1.55, "straining_the_adsorbate": 4.76, "between_its_periodic_images_without_the_slab": -0.01, "joining_the_two_in_those_shapes": -11.35}, "rVV10's_term_within_the_whole_eV": -1.02, "bader_charges_e": {"net_on_the_adsorbate's_atoms": -0.19, "at_its_closest_bonds_before_and_after": {"adsorbate Zr (which had bonds to 5 C and 3 N)": [2.31, 2.49], "surface O (which had bonds to 3 Al)": [-1.71, -1.66], "adsorbate N (which had bonds to 2 C and 1 Zr)": [-1.24, -1.42], "surface Al (which had bonds to 3 O)": [2.55, 2.56]}}, "dipole_of_the_free_adsorbate_debye": 0.41, "shift_of_the_vacuum_level_on_adsorption_eV": 0.12, "other_relaxed_structures": [{"binding": "Its Zr is bonded to 3 O of the surface; 2 of its N are each bonded to 1 Al of the surface; 1 of its C is bonded to 1 Al of the surface. Within the adsorbate 4 Zr–C bonds opened.", "closest_bonds": ["adsorbate Zr (which had bonds to 5 C and 3 N) to surface O (which had bonds to 3 Al), 2.11 Å", "adsorbate Zr (which had bonds to 5 C and 3 N) to surface O (which had bonds to 3 Al), 2.36 Å"], "energy_from_the_same_zero_eV": -4.26}], "structure": {"about": "In Å, from the slab's nearest atom, with z along the outward normal.", "cell_ang": [[12.576, 0.0, 0.0], [-6.288, 10.891, 0.0], [0.0, 0.0, 31.0]], "adsorbate": ["Zr 0.88 2.59 1.45", "C 0.63 1.09 5.57", "C -0.35 2.12 5.75", "C -0.10 3.11 4.83", "C 1.02 2.72 3.98", "C 1.48 1.46 4.56", "H 0.68 0.17 6.14", "H -1.13 2.13 6.50", "H -0.61 4.06 4.81", "H 1.76 3.49 3.79", "H 2.33 0.88 4.24", "C -1.04 0.67 2.47", "N 0.27 0.44 1.82", "C 0.96 -0.72 2.43", "H -1.71 -0.18 2.30", "H -0.92 0.85 3.54", "H -1.54 1.53 2.00", "H 0.48 -1.65 2.11", "H 0.93 -0.65 3.52", "H 2.00 -0.76 2.09", "C 3.55 4.46 2.45", "N 3.10 3.20 1.83", "C 3.82 2.07 2.47", "H 3.31 4.49 3.52", "H 4.63 4.56 2.34", "H 3.09 5.31 1.94", "H 4.88 2.08 2.19", "H 3.74 2.12 3.55", "H 3.42 1.11 2.12", "C -2.01 4.03 2.47", "N -0.68 4.23 1.83", "C 0.06 5.37 2.43", "H -2.46 5.01 2.67", "H -1.94 3.48 3.41", "H -2.66 3.50 1.78", "H -0.55 6.28 2.38", "H 0.35 5.20 3.46", "H 0.95 5.58 1.83"], "nearest_atoms_of_the_slab": ["Al 0.00 0.00 0.00", "Al 3.60 3.16 0.00", "Al -0.93 4.69 0.01", "O -0.25 1.73 -0.39", "O 2.23 2.07 -0.38", "O 0.69 4.04 -0.39", "O -2.17 3.64 -0.54", "O 3.31 4.76 -0.54", "O 1.40 6.70 -0.45", "O 1.53 -0.56 -0.54", "O 5.12 2.55 -0.47", "O 4.18 0.13 -0.44", "O -2.90 1.01 -0.45", "O 0.61 -2.98 -0.45", "O -1.17 6.31 -0.47", "O -1.28 -1.02 -0.47", "O -4.78 3.24 -0.47", "O 5.87 5.17 -0.45", "Al 0.89 2.61 -1.74", "O 4.27 7.21 -0.47", "Al 1.79 5.19 -1.35", "O -3.82 5.65 -0.45", "O 3.18 -2.61 -0.47", "Al -1.79 2.11 -1.35", "Al -4.50 1.57 -0.40", "Al 2.69 7.80 -0.42", "Al 2.66 0.54 -1.34", "Al -3.59 4.17 -1.62"]}}, "orbital_levels_from_the_vacuum_eV": {"about": "A thin slab's edges differ from a thick crystal's, and may be those of either face. An empty level within 1.2 eV of the vacuum is left out.", "r²SCAN+rVV10": {"clean_slab_over_the_whole_zone": {"highest_filled": -6.63, "lowest_empty": -1.29}, "free_adsorbate": {"highest_filled": -4.51}, "with_the_adsorbate_on_the_mesh": {"highest_filled": -5.0, "lowest_empty": -2.75, "shares_of_those_on_the_adsorbate": [1.0, 0.93]}}, "HSE06": {"clean_slab_over_the_whole_zone": {"highest_filled": -7.37}, "free_adsorbate": {"highest_filled": -5.11}, "with_the_adsorbate_on_the_mesh": {"highest_filled": -5.44, "lowest_empty": -2.34, "shares_of_those_on_the_adsorbate": [1.0, 0.93]}}}, "notes_on_the_results": {"doubts": ["It counts as whole, but has 4 Zr–C bonds stretched by over 18%, and so has gone part of the way to a reaction."]}, "runs_below": "They are those on the slab with its adsorbate, and any that ran out of memory. The references' had like inputs, and are left out with their warnings. The first steps were stopped after six on purpose, which the DFT code can call a failure.", "run_times": ["run in the DFT code that needed more memory, 2 runs: 65 to 1,545 s each on 8 vCPUs (AMD EPYC, AMD EPYC 9755).", "relaxations with a learned potential, and not DFT (178 atoms): 60 s on one shared H100.", "search for poses with the learned potential PET-MAD-S 1.6.0 and D3, 2 runs (178 atoms): 1,989 to 2,990 s each on 16 vCPUs (AMD EPYC, Intel Xeon).", "r²SCAN+rVV10 first steps from several poses in the DFT code, 5 runs (178 atoms): 214 to 505 s each on 8 vCPUs (AMD EPYC, Intel Xeon).", "r²SCAN+rVV10 relaxation, 6 runs (178 atoms): 214 to 918 s each on 8 vCPUs (AMD EPYC, AMD EPYC 9755, Intel Xeon).", "r²SCAN+rVV10 single point, 3 runs (178 atoms): 549 to 990 s each on 8 vCPUs (AMD EPYC 9755, Intel Xeon).", "rev-vdW-DF2 and RPBE single points, 2 runs (178 atoms): 50 to 82 s each on 8 vCPUs (AMD EPYC, AMD EPYC 9755).", "HSE06 single point (178 atoms): 649 s on 8 vCPUs (AMD EPYC 9755).", "ωB97M-V single point (178 atoms): 1,160 s on 16 vCPUs (AMD EPYC 9755).", "HSE06 single point (178 atoms): 16 s on one H200.", "ωB97M-V single point (178 atoms): 26 s on one H200."]}